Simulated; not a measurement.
{"property": "core-level binding energies and their shifts (XPS)", "surface": "bare Cu(111)", "species": "CCl4 (carbon tetrachloride), after a reaction on the surface. It is split into CCl2 (bonded to the surface's Cu) and 2 × Cl (bonded to the surface's Cu). Within the adsorbate 2 C–Cl bonds opened.", "structure_from": "r²SCAN+rVV10 in our DFT code relaxed it, after a search with a learned potential. That search was for the whole adsorbate and met this product on the way, so other products may lie lower, and the barrier to it wasn't calculated. In that functional it lies at -1.85 eV from the clean slab and the free adsorbate.", "series": ["Core levels of the products of the adsorption of chlorinating gases on bare Cu(111), changing the gas", "Core levels of the products of the adsorption of compounds of C on bare Cu(111), changing the ligands", "Core levels of the products of the adsorption of the compounds MCl4 on bare Cu(111), changing the central atom M", "Core levels of the products of the adsorption of CCl4 on the metals, nitrides and oxides that meet in selective deposition, changing the surface"], "slab": "The slab was cut from the bulk crystal, with 4 atomic layers. The lowest 2 are held at the bulk's places. Here its cell has 64 Cu, C and 4 Cl in all, on 0.88 nm², which makes 1.14 of the added species per nm².", "definition": "A binding energy is the energy that takes one electron out of that atom's core shell, with the other electrons relaxed and the nuclei held, as in the main line of an X-ray photoelectron spectrum (XPS). It counts from the Fermi level. For a shift from a gas, the clean face's work function is added. A shift is this line less the other, so that a positive one is a higher binding energy. Its initial-state part is the change in the depth of the shell's Kohn–Sham level without a hole, and its final-state part is the rest, which is negative where the hole is better screened. Satellites, multiplets and vibrations are left out.", "method": "Plane-wave PAW DFT in VASP 6.6.1, in r²SCAN, RPBE and PBEsol, all on that one structure, with a cutoff of 450 eV, real-space projectors, Gaussian smearing of 0.15 eV, a shifted 4×4 mesh, and the Coulomb kernel cut off across the vacuum. The PAW files are Cu, C and Cl_GW. Each energy is the difference of two self-consistent total energies, with and without the hole (ΔSCF). The hole is spherical and has no spin, and the rest of the core is frozen. The runs have no spin. The electron goes to the Fermi level. Our own classical correction, for a charge and its mirror image with the calculated dipole, takes out the repulsion of the hole's periodic images. Charges are Bader's, from critic2, and count the hole's own. They're only a rough guide to a shift, since a hole makes its atom's basin swell, and the border between two atoms of one element moves easily. So a species' gain of Bader electrons overstates what the hole draws from the slab, most of all where its atom is bonded to the surface. A bond here is a distance within about 0.4 Å of the sum of two covalent radii.", "scale": "The calculation gives only differences, so each functional is made to match one measured line of each element, which no shift depends on: Cl 2p3/2 at 207.39 eV in HCl gas (as given by Beach, 1985); C 1s at 290.84 eV in CH4 gas (as given by Wang and Chong, 2025); Cu 2p3/2 at 932.7 eV from the Fermi level in copper (as given by the X-Ray Data Booklet).", "known_errors": "Our lab check was on faces of metals, clean and with atoms or small molecules. r²SCAN missed 19 measured shifts of the substrate's own top atoms by 0.07 eV on average, or 20% of their mean size (RPBE by 0.06 eV and PBEsol by 0.06 eV), and by 0.1 at most, and had the right sign in 15 of the 15 of 0.2 eV or more. It missed 34 binding energies by 0.20 eV on average, or 0.05% (RPBE by 0.26 eV and PBEsol by 0.27 eV), and by 0.7 at most. In a change of those from one species or surface to another it missed by 0.29 eV, or 23% of the changes' mean size. That met our own marks. It had no case like this one, with such a species on this sort of substrate, so these values' errors may be larger. On the molecules by which we chose the PAW files, r²SCAN's shifts differed on average from those of all-electron PySCF, whose whole core relaxes, by 0.09 eV for Cl (3%; 7 molecules; 0.03 eV in the final-state part alone), 0.05 eV for C (1%; 10 molecules; 0.03 eV in the final-state part alone) and 0.09 eV for Cu (16%; 3 molecules; 0.10 eV in the final-state part alone). In tests on Al, Cu or Ru, a line moved by 0.02 eV on average and 0.07 at most with the holes twice as far apart, at the same coverage (6 holes, in PBEsol); by 0.01 eV on average and 0.02 at most with a finer k-mesh (6 holes, in PBEsol); by 0.04 eV on average and 0.14 at most with a cutoff of 600 eV and exact projectors (6 holes, in r²SCAN). At the top of a tall species the holes' distance moved one by 0.11 eV. No thicker slab of a metal was tested. No shift of a surface species from a free molecule was checked against measurements, and such a one also has the error of the face's vacuum level. The lines are for this coverage, and include the field of the species in the other cells. In three PBEsol tests outside metals, a quarter of the coverage moved a line by 0.14 to 0.37 eV, or 14 to 27% of the species' change to the vacuum level. A line also depends on its structure: bonds 0.02 Å shorter moved one molecule's Hf 4f by 0.22 eV.", "substrate": {"about": "Its own lines are of a hole in a supercell of 64 atoms of the bulk crystal, at the slab's calculated lattice. The scales' crystals have lattices of their own, so even a pure metal's line can differ a little from the one that sets its scale.", "binding_energy_eV": {"Cu 2p3/2": {"r²SCAN": 932.8, "RPBE": 932.81, "PBEsol": 932.81}}, "clean_face's_work_function_eV": {"r²SCAN": 4.85, "RPBE": 4.61, "PBEsol": 4.92}, "work_function_with_the_species_in_r²SCAN_eV": 5.17}, "lines": [{"line": "Cl 2p3/2", "atom": "Cl1", "which_is": "Cl, bonded to 3 Cu of the surface", "atoms_like_it_with_itself": 2, "bond_lengths_ang": {"surface Cu": [2.34, 2.38, 2.39]}, "height_over_the_clean_face's_outermost_heavy_atom_ang": 1.9, "binding_energy_eV": {"r²SCAN": 198.32, "RPBE": 198.37, "PBEsol": 198.39}, "shifts": [{"from": "free CCl4's Cl bonded to C", "eV": {"r²SCAN": -3.7, "RPBE": -3.78, "PBEsol": -3.54}, "initial-state_part_in_r²SCAN_eV": -0.59, "final-state_part_in_r²SCAN_eV": -3.11}], "in_r²SCAN": {"bader_charge_without_and_with_the_hole_e": [-0.54, -0.02], "species'_gain_of_bader_electrons_with_the_hole": 0.6, "correction_for_the_hole's_images_already_included_eV": -0.01}}, {"line": "C 1s", "atom": "C2", "which_is": "C in CCl2, bonded to 2 Cl", "atoms_like_it_with_itself": 1, "bond_lengths_ang": {"Cl": [1.74, 1.74]}, "height_over_the_clean_face's_outermost_heavy_atom_ang": 3.5, "binding_energy_eV": {"r²SCAN": 284.09, "RPBE": 284.12, "PBEsol": 284.38}, "shifts": [{"from": "free CCl4's C bonded to 4 Cl", "eV": {"r²SCAN": -7.76, "RPBE": -7.65, "PBEsol": -7.28}, "initial-state_part_in_r²SCAN_eV": -2.92, "final-state_part_in_r²SCAN_eV": -4.84}], "in_r²SCAN": {"bader_charge_without_and_with_the_hole_e": [0.24, -0.37], "species'_gain_of_bader_electrons_with_the_hole": 1.19, "correction_for_the_hole's_images_already_included_eV": -0.01}}, {"line": "Cl 2p3/2", "atom": "Cl3", "which_is": "Cl in CCl2, bonded to C, and to Cu of the surface", "atoms_like_it_with_itself": 2, "bond_lengths_ang": {"C": [1.74], "surface Cu": [2.47]}, "height_over_the_clean_face's_outermost_heavy_atom_ang": 2.5, "binding_energy_eV": {"r²SCAN": 199.66, "RPBE": 199.66, "PBEsol": 199.71}, "shifts": [{"from": "free CCl4's Cl bonded to C", "eV": {"r²SCAN": -2.36, "RPBE": -2.49, "PBEsol": -2.23}, "initial-state_part_in_r²SCAN_eV": 1.0, "final-state_part_in_r²SCAN_eV": -3.36}], "in_r²SCAN": {"bader_charge_without_and_with_the_hole_e": [-0.2, 0.11], "species'_gain_of_bader_electrons_with_the_hole": 0.84, "correction_for_the_hole's_images_already_included_eV": 0.0}}, {"line": "Cu 2p3/2", "atom": "Cu4", "which_is": "surface Cu bonded to 9 Cu, and to Cl of the species", "atoms_like_it_with_itself": 8, "bond_lengths_ang": {"Cu": "2.48 to 2.58", "species Cl": [2.39]}, "height_over_the_clean_face's_outermost_heavy_atom_ang": 0.0, "binding_energy_eV": {"r²SCAN": 932.62, "RPBE": 932.61, "PBEsol": 932.61}, "shifts": [{"from": "the substrate's own line", "eV": {"r²SCAN": -0.19, "RPBE": -0.2, "PBEsol": -0.2}, "initial-state_part_in_r²SCAN_eV": -0.33, "final-state_part_in_r²SCAN_eV": 0.14}], "in_r²SCAN": {"bader_charge_without_and_with_the_hole_e": [0.12, 0.62], "range_of_the_like_atoms'_initial-state_shifts_from_this_one_eV": [-0.05, 0.2], "correction_for_the_hole's_images_already_included_eV": 0.0}}], "agreement_of_the_functionals": {"shifts_whose_sign_they_agree_on": 4, "shifts_whose_sign_they_disagree_on": 0, "their_mean_span": "0.25 eV, or 7% of the shifts' mean size"}, "clean_face's_top_atoms'_binding_energies_in_r²SCAN_eV": ["Cu bonded to 9 Cu, 0.0 Å deep: 932.48", "Cu bonded to 12 Cu, 2.0 Å deep: 932.77"], "structure": {"about": "In Å, with z along the outward normal. The atoms with lines are numbered, and the rest of the species and the slab's nearest atoms follow.", "cell_ang": [[10.07, 0.0, 0.0], [-5.035, 8.721, 0.0], [0.0, 0.0, 20.0]], "atoms": ["Cl1 0.00 0.00 0.00", "C2 2.09 -2.64 1.61", "Cl3 3.02 -1.58 0.59", "Cu4 0.07 -5.85 -1.85", "Cl 1.18 -3.74 0.62", "Cl -1.23 -6.61 0.00", "Cu -1.26 0.71 -1.84", "Cu -1.19 -8.08 -1.85", "Cu -2.51 -5.82 -1.83", "Cu 1.31 0.69 -1.86", "Cu 0.03 -1.52 -1.85", "Cu 1.31 -3.68 -1.82", "Cu 2.61 -1.53 -1.85", "Cu 1.29 -5.13 -3.89", "Cu 2.57 -5.85 -1.91", "Cu -1.20 -5.15 -3.91", "Cu 0.05 -7.31 -3.92", "Cu 1.31 -8.05 -1.92", "Cu -1.23 -3.66 -1.92", "Cu -4.95 -1.51 -1.91", "Cu -6.22 -3.70 -1.92", "Cu -5.00 -5.83 -1.91", "Cu -2.49 -1.51 -1.91", "Cu 0.07 -2.94 -3.88", "Cu 2.57 1.40 -3.87", "Cu 2.59 -7.32 -3.90"]}, "run_times": ["the ground state of a slab in VASP, in PBEsol and then RPBE and then r²SCAN (69 atoms): 1,782 s on 16 vCPUs (AMD EPYC).", "a core hole of a slab in VASP, in PBEsol and then RPBE and then r²SCAN, 4 runs (69 atoms): 1,933 to 2,739 s each on 16 vCPUs (AMD EPYC)."]}